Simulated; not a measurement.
{"formula": "WFe2Pt9", "space_group": "P4/mmm", "property": "electric field gradients and quadrupole couplings", "method": {"name": "r²SCAN", "program": "dft", "known_error": "These runs use the DFT code's usual PAW data, as the ground state did."}, "notes": ["The gradients are for atoms at rest. Vzz is the tensor's principal value of largest size. A site's number counts its element's sites in the structure's order.", "Spin–orbit coupling is left out, which can move the gradients at and beside W and Pt. In our tests it moved some heavy elements' by next to nothing, and Bi's in Bi₂Se₃ by over half.", "The remaining notes are on the crystal's structure and ground state.", "r²SCAN puts the magnetic metals Cr, Fe and Co too low in energy beside many of their compounds, so one that has been made can seem unstable, most of all where that element is among its competing phases.", "r²SCAN can give a metal moments that are too large, or that the real one lacks, and can choose the wrong order."], "caution": "Some of these results are doubtful; see the notes after them.", "values": {"sites": {"W": {"Vzz_1e21_V_per_m2": 2.92, "asymmetry": 0.07}, "Fe": {"Vzz_1e21_V_per_m2": 3.63, "asymmetry": 0.07}, "Pt1": {"Vzz_1e21_V_per_m2": -3.3, "asymmetry": 0.01, "Vzz_axis": "along c"}, "Pt2": {"Vzz_1e21_V_per_m2": -6.66, "asymmetry": 0.03, "Vzz_axis": "at right angles to c"}, "Pt3": {"Vzz_1e21_V_per_m2": -5.87, "asymmetry": 0.11, "Vzz_axis": "along c"}, "Pt4": {"Vzz_1e21_V_per_m2": -7.71, "asymmetry": 0.12, "Vzz_axis": "at right angles to c"}}}, "structure": {"cell": {"a": 3.908, "c": 11.707}, "sites": [["W", "1a", 0, 0, 0], ["Fe", "2g", 0, 0, 0.3415], ["Pt", "1c", 0.5, 0.5, 0], ["Pt", "2e", 0, 0.5, 0.5], ["Pt", "2h", 0.5, 0.5, 0.333], ["Pt", "4i", 0, 0.5, 0.1648]], "relaxed_in": "r²SCAN", "starting_structure": "a calculated one from the Alexandria database"}, "ground_state": {"method": "r²SCAN", "program": "dft", "energy_above_hull_meV_per_atom": 25, "magnetic_order": "antiferromagnetic"}, "notes_on_the_results": {"notes": ["By Löwdin's projections in the DFT code, Pt2's d orbitals hold 9.02 electrons, and dxy + dx²−y² − (dxz + dyz)/2 − dz² is +0.05, with z along the axis of Vzz; Pt3's d orbitals hold 9.03 electrons, and dxy + dx²−y² − (dxz + dyz)/2 − dz² is +0.06, with z along the axis of Vzz; Pt4's d orbitals hold 8.96 electrons, and dxy + dx²−y² − (dxz + dyz)/2 − dz² is −0.02, with z along the axis of Vzz. These counts move charge from anions to cations, so they compare only between sites with like neighbours, and to about 0.03 electron. A positive imbalance makes Vzz more positive, but uneven p orbitals, which aren't counted, often outweigh it.", "The gradient at Pt1, Pt2, Pt3 and Pt4 is what is left of large parts that cancel.", "At W and Fe, a coarser mesh of k-points may change the gradient by up to a quarter, or by 0.04 × 10²¹ V/m² where it is small.", "We haven't compared a gradient at W, Pt1, Pt2, Pt3 and Pt4 with measurement, so the known error doesn't cover it.", "The gradients are those of the magnetic state, whose order, uneven filling of the orbitals or slight distortion can give a site a gradient or an asymmetry that the structure's symmetry forbids. Where it makes a site's atoms differ, the largest is given. Vzz runs from −6.66 to −3.28 at Pt2 and from −7.71 to −6.37 at Pt4."]}, "run_times": {"this_property": ["r²SCAN single point with electric field gradients (24 atoms, 528 k-points, spin-polarised): 4.8 min on 16 vCPUs (Intel Xeon).", "r²SCAN single point with electric field gradients on a coarser k-mesh as a check (24 atoms, 320 k-points, spin-polarised): 2.4 min on 16 vCPUs (Intel Xeon).", "r²SCAN single point (24 atoms, 320 k-points, spin-polarised): 68 s on 16 vCPUs (AMD EPYC).", "Together these used 2.2 vCPU-hours."]}}